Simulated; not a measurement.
{"material": "In(101) on Ti-ended Ti₂AlN(0001) (211 MAX structure)", "family": "metal films on conducting carbides and nitrides", "design": {"metal": "In(101)", "substrate": "Ti2AlN(0001):Ti"}, "interface": "In(101) on Ti-ended Ti₂AlN(0001) (211 MAX structure)", "metal_structure": "body-centred tetragonal", "model": "A clean film on a clean face, at 0 K. It is strained to a common cell with at least six of its atoms to a layer, and never to a smaller one or a multiple of that, even where the two lattices match, so it usually meets the face at many different sites. The work of adhesion is the work to part them, or twice the metal's surface energy if that is less. The contact angle follows from it by the Young–Dupré equation.", "method": "r²SCAN+rVV10 with PAW at 450 eV, in the DFT code. The learned potential PET-MAD searched for the face's reconstruction and the film's placing, and DFT relaxed the lowest that it found, with the ceramic's lower half held and the film's outer layers rigid. There is no dipole correction. Each material's crystal and surface energy, and an insulator's band edges, were calculated once beforehand, and aren't among this design's timed runs.", "check_against_measurements": {"summary": "The work of adhesion was compared with published wetting, mostly read at second hand (Samsonov 1980, Xiao 1996, Nicholas 1998, Frage 2002, and others). Nearly all is of liquid drops, whose works were divided by 0.78, the median ratio of the liquids' measured tensions to the calculated surface energies. Only six pairs on these crystals were scored, too few for a verdict. Changes between Ag, Cu, Co and Ni on TiN were 0.89 J/m² off, against 1.68 for predicting none. The one change of substrate was 2.7 J/m² off, against a single doubtful angle for Co on ZrN, so the least change is supported only for a change of metal. On TiN and TiC, Ag, Cu, Co and Sn came out 0.5 to 1.2 J/m² too high. Pairs that reacted in the laboratory or were disputed were left out, though some are allowed here, such as Co on TiC. The angle was not scored, and the height is unchecked. Those six are all on the rock salt structure. Two that were found later, Cu on Mo₂C and Ag on Ti₂SnC, were missed by 0.1 and 0.2 J/m². The second was calculated to wet fully, so its value is just twice silver's surface energy. The other structures are unchecked, as are films of Sb, Bi and compounds.", "properties": {"work of adhesion": {"bar": "missed, with an error in a change of 1.30 J/m² where at most 0.45 was allowed, on 4 independent changes where 8 were needed", "least_change_taken_as_resolved": "1.5 J/m²"}}}, "warnings": ["This face's ending names its highest atoms, or an ionic crystal's highest cation, which needn't make up its whole outer plane."], "caution": "Some of these results are doubtful; see the notes after them.", "work_of_adhesion_J_per_m2": 1.03, "work_to_part_J_per_m2": 3.0, "work_to_part_before_sides_relax_J_per_m2": 3.17, "work_to_part_by_PET_MAD_J_per_m2": 2.87, "given_back_as_sides_relax_J_per_m2": {"film": 0.16, "ceramic": 0.02}, "contact_angle_degrees": 0, "metal_surface_energy_J_per_m2": 0.52, "ceramic_surface_energy_mean_of_both_faces_J_per_m2": 2.55, "first_layer_above_highest_ceramic_atom_angstrom": 2.33, "first_layer_to_nearest_ceramic_atom": {"In–Al": {"least_angstrom": 7.07, "mean_angstrom": 7.11, "film_atoms": 7, "film_atoms_near_the_least": 7, "near_means_within_angstrom": 0.35}, "In–Ti": {"least_angstrom": 2.86, "mean_angstrom": 2.88, "film_atoms": 7, "film_atoms_near_the_least": 7, "near_means_within_angstrom": 0.35}, "In–N": {"least_angstrom": 3.56, "mean_angstrom": 3.82, "film_atoms": 7, "film_atoms_near_the_least": 7, "near_means_within_angstrom": 0.35}}, "in_the_top_angstrom_of_a_cell_of_the_bare_face": "1 Ti", "area_angstrom2": 68.8, "film_principal_strains": [0.0435, -0.0085], "angle_as_laid_between_film_shortest_in_plane_bond_and_face_shortest_repeat_degrees": 19.1, "k_mesh": [3, 3, 1], "crystals": ["Ti₂AlN is indexed in P63/mmc, with a = 2.971 Å, c = 13.601 Å, as DFT relaxed it. It started from the Materials Project's entry mp-4978, which PET-MAD relaxed first."], "structure_relaxed_by_PET_MAD": {"cell_angstrom": [[8.913, 0.0, 0.0], [-4.456, 7.719, 0.0], [0.0, 0.0, 32.743]], "elements": ["Al", "Al", "Al", "Al", "Al", "Al", "Al", "Al", "Al", "Ti", "Ti", "Ti", "Ti", "Ti", "Ti", "Ti", "Ti", "Ti", "N", "N", "N", "N", "N", "N", "N", "N", "N", "Ti", "Ti", "Ti", "Ti", "Ti", "Ti", "Ti", "Ti", "Ti", "Al", "Al", "Al", "Al", "Al", "Al", "Al", "Al", "Al", "Ti", "Ti", "Ti", "Ti", "Ti", "Ti", "Ti", "Ti", "Ti", "N", "N", "N", "N", "N", "N", "N", "N", "N", "Ti", "Ti", "Ti", "Ti", "Ti", "Ti", "Ti", "Ti", "Ti", "In", "In", "In", "In", "In", "In", "In", "In", "In", "In", "In", "In", "In", "In", "In", "In", "In", "In", "In", "In", "In", "In", "In", "In", "In", "In", "In", "In"], "positions_angstrom": [[0.0, 1.715, 5.5], [-1.485, 4.288, 5.5], [-2.971, 6.861, 5.5], [2.971, 1.715, 5.5], [1.486, 4.288, 5.5], [0.0, 6.861, 5.5], [5.942, 1.715, 5.5], [4.456, 4.288, 5.5], [2.971, 6.861, 5.5], [1.486, 0.858, 7.725], [0.0, 3.43, 7.725], [-1.485, 6.003, 7.725], [4.456, 0.858, 7.725], [2.971, 3.43, 7.725], [1.486, 6.003, 7.725], [7.427, 0.858, 7.725], [5.942, 3.43, 7.725], [4.456, 6.003, 7.725], [-4.456, 7.718, 8.906], [-1.485, 2.573, 8.906], [-2.971, 5.146, 8.906], [-1.485, 7.718, 8.906], [1.486, 2.573, 8.906], [0.0, 5.146, 8.906], [1.486, 7.718, 8.906], [4.456, 2.573, 8.906], [2.971, 5.146, 8.906], [0.0, 1.715, 10.068], [-1.486, 4.288, 10.068], [-2.971, 6.861, 10.068], [2.971, 1.715, 10.068], [1.486, 4.288, 10.068], [-0.0, 6.861, 10.068], [5.942, 1.715, 10.068], [4.456, 4.288, 10.068], [2.971, 6.861, 10.068], [1.487, 0.866, 12.296], [0.009, 3.425, 12.296], [-1.477, 6.008, 12.294], [4.456, 0.858, 12.302], [2.965, 3.425, 12.296], [1.487, 6.003, 12.301], [7.428, 0.857, 12.302], [5.941, 3.42, 12.294], [4.449, 6.007, 12.294], [0.006, 1.71, 14.546], [-1.469, 4.269, 14.518], [-2.968, 6.874, 14.517], [2.969, 1.712, 14.548], [1.489, 4.278, 14.547], [0.012, 6.862, 14.541], [5.942, 1.695, 14.544], [4.441, 4.269, 14.52], [2.963, 6.86, 14.541], [4.454, 7.716, 15.697], [7.43, 2.56, 15.696], [5.944, 5.135, 15.604], [-1.48, 7.716, 15.695], [1.487, 2.569, 15.738], [0.007, 5.144, 15.69], [1.484, 7.712, 15.731], [4.454, 2.56, 15.701], [2.967, 5.143, 15.699], [1.486, 0.851, 16.866], [-0.006, 3.433, 16.865], [-1.507, 5.98, 16.789], [4.445, 0.856, 16.895], [2.974, 3.43, 16.874], [1.484, 5.993, 16.891], [7.435, 0.856, 16.889], [5.942, 3.437, 16.8], [4.484, 5.981, 16.785], [5.931, 5.128, 19.175], [8.6, 6.67, 19.239], [7.415, 9.396, 19.301], [4.432, 9.414, 19.241], [3.222, 6.687, 19.195], [10.379, 9.699, 19.251], [10.368, 4.29, 19.284], [3.829, 6.354, 21.977], [6.881, 7.513, 21.788], [4.357, 9.775, 22.062], [1.856, 11.787, 21.887], [10.134, 8.454, 21.926], [7.549, 10.936, 21.873], [9.408, 5.318, 21.936], [4.621, 3.915, 24.544], [7.804, 5.018, 24.544], [5.258, 7.223, 24.544], [2.711, 9.429, 24.544], [10.988, 6.121, 24.544], [8.441, 8.326, 24.544], [5.894, 10.531, 24.544], [5.833, 5.564, 27.243], [9.016, 6.667, 27.243], [6.469, 8.872, 27.243], [3.923, 11.077, 27.243], [3.286, 7.769, 27.243], [9.652, 9.975, 27.243], [11.562, 4.461, 27.243]]}, "structure_relaxed_by_DFT": {"cell_angstrom": [[8.913, 0.0, 0.0], [-4.456, 7.719, 0.0], [0.0, 0.0, 32.743]], "elements": ["Al", "Al", "Al", "Al", "Al", "Al", "Al", "Al", "Al", "Ti", "Ti", "Ti", "Ti", "Ti", "Ti", "Ti", "Ti", "Ti", "N", "N", "N", "N", "N", "N", "N", "N", "N", "Ti", "Ti", "Ti", "Ti", "Ti", "Ti", "Ti", "Ti", "Ti", "Al", "Al", "Al", "Al", "Al", "Al", "Al", "Al", "Al", "Ti", "Ti", "Ti", "Ti", "Ti", "Ti", "Ti", "Ti", "Ti", "N", "N", "N", "N", "N", "N", "N", "N", "N", "Ti", "Ti", "Ti", "Ti", "Ti", "Ti", "Ti", "Ti", "Ti", "In", "In", "In", "In", "In", "In", "In", "In", "In", "In", "In", "In", "In", "In", "In", "In", "In", "In", "In", "In", "In", "In", "In", "In", "In", "In", "In", "In"], "positions_angstrom": [[0.0, 1.715, 5.5], [-1.485, 4.288, 5.5], [-2.971, 6.861, 5.5], [2.971, 1.715, 5.5], [1.486, 4.288, 5.5], [0.0, 6.861, 5.5], [5.942, 1.715, 5.5], [4.456, 4.288, 5.5], [2.971, 6.861, 5.5], [1.486, 0.858, 7.725], [0.0, 3.43, 7.725], [-1.485, 6.003, 7.725], [4.456, 0.858, 7.725], [2.971, 3.43, 7.725], [1.486, 6.003, 7.725], [7.427, 0.858, 7.725], [5.942, 3.43, 7.725], [4.456, 6.003, 7.725], [-4.456, 7.718, 8.906], [-1.485, 2.573, 8.906], [-2.971, 5.146, 8.906], [-1.485, 7.718, 8.906], [1.486, 2.573, 8.906], [0.0, 5.146, 8.906], [1.486, 7.718, 8.906], [4.456, 2.573, 8.906], [2.971, 5.146, 8.906], [0.0, 1.715, 10.068], [-1.486, 4.288, 10.068], [-2.971, 6.861, 10.068], [2.971, 1.715, 10.068], [1.486, 4.288, 10.068], [0.0, 6.861, 10.068], [5.942, 1.715, 10.068], [4.456, 4.288, 10.068], [2.971, 6.861, 10.068], [1.486, 0.866, 12.295], [0.008, 3.426, 12.295], [-1.482, 6.006, 12.289], [4.455, 0.858, 12.299], [2.963, 3.424, 12.295], [1.485, 6.002, 12.299], [7.427, 0.857, 12.299], [5.941, 3.424, 12.29], [4.45, 6.006, 12.29], [0.004, 1.717, 14.544], [-1.479, 4.283, 14.515], [-2.972, 6.872, 14.515], [2.967, 1.719, 14.547], [1.486, 4.283, 14.547], [0.004, 6.864, 14.542], [5.94, 1.708, 14.543], [4.445, 4.28, 14.519], [2.963, 6.862, 14.543], [4.448, 7.718, 15.702], [7.424, 2.57, 15.702], [5.944, 5.144, 15.635], [-1.48, 7.716, 15.703], [1.486, 2.573, 15.749], [0.001, 5.154, 15.7], [1.482, 7.717, 15.717], [4.46, 2.568, 15.707], [2.968, 5.148, 15.706], [1.484, 0.833, 16.858], [-0.02, 3.448, 16.855], [-1.505, 5.99, 16.802], [4.45, 0.861, 16.882], [2.993, 3.441, 16.877], [1.487, 5.999, 16.887], [7.426, 0.861, 16.876], [5.943, 3.453, 16.809], [4.478, 5.99, 16.798], [5.952, 5.19, 19.192], [8.722, 6.707, 19.234], [7.392, 9.352, 19.248], [4.421, 9.456, 19.175], [3.15, 6.78, 19.201], [10.362, 9.656, 19.238], [10.421, 4.281, 19.245], [4.091, 6.011, 21.821], [7.089, 7.33, 21.746], [4.511, 9.321, 21.982], [1.927, 11.332, 21.781], [10.311, 8.02, 21.826], [7.574, 10.725, 21.824], [9.363, 4.893, 21.886], [4.534, 4.107, 24.364], [7.718, 5.209, 24.364], [5.171, 7.415, 24.364], [2.625, 9.62, 24.364], [10.901, 6.312, 24.364], [8.354, 8.517, 24.364], [5.808, 10.723, 24.364], [5.746, 5.755, 27.064], [8.929, 6.858, 27.064], [6.383, 9.063, 27.064], [3.836, 11.269, 27.064], [3.199, 7.961, 27.064], [9.566, 10.166, 27.064], [11.476, 4.653, 27.064]]}, "work_of_adhesion_is_capped": "The calculated work to part is larger than the metal's own work of cohesion, so the work of adhesion is the latter. The work to part is the interface's, and a margin of under about 0.1 J/m² doesn't settle which would break first.", "notes_on_the_results": {"warnings": ["The first layer's atoms have moved sideways against one another by 0.9 Å in rms, so that layer has turned or rearranged under the rest of the film, and the results are for that structure. In PET-MAD this placing takes 2.87 J/m² to part, against a median of 2.87 for all 16."]}, "run_times": ["search of a film's placings with PET-MAD (100 atoms): 50 s on 16 vCPUs (AMD EPYC).", "r²SCAN+rVV10 relaxation of a slab, 5 runs (28 to 100 atoms): 34 to 284 s each on 16 vCPUs (AMD EPYC, Intel Xeon)."]}